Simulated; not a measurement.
{"material": "amorphous Cu₆₀Al₂₄Zr₁₆", "family": "amorphous metals", "design": {"base": "Cu", "second": "Zr", "second_percent": 16, "third": "Al", "third_percent": 24, "fourth": null, "fourth_percent": 0}, "nominal_atomic_percent": {"Al": 24.0, "Cu": 60.0, "Zr": 16.0}, "method": "The learned potential PET-MAD-S 1.6 cooled 6 melts of about 100 atoms (starting temperature 1900 to 2100 K) at 21 to 23 K/ps, with its pressure corrected to DFT's, to 45% of their starting temperature, and then to 300 K in a few ps. r²SCAN then relaxed each glass's atoms and volume at 0 K. So fast a quench leaves more disorder than a real glass has, and the composition may really crystallise or unmix. VASP then calculated the cells in r²SCAN at one k-point, without spin. A cell counts as relaxed if no force is over 0.15 eV/Å. For the moduli, our DFT code relaxed the atoms of each cell further, to a tolerance of 0.01 eV/Å, in r²SCAN at one k-point, at VASP's volume and with spin treated as in VASP. In the cells that gave moduli, atoms moved by up to 0.62 Å, so some of the moduli are of a slightly different structure from the other values'. Our DFT code then relaxed the atoms again under each of six strains, at ±1%. A cell gives no moduli if an atom then moves by over 0.15 Å. The cells that stay elastic may be stiffer than the others. One k-point is coarse for a metal, so a finer mesh could move the moduli either way. The moduli are Voigt's averages, an upper bound. Neighbours are counted within the mean of their solid-angle shells, and their means are over the atoms. The mean bond length averages each kind of bond's median. In the list of neighbours alone, the pairs of Zr with any metal are instead counted up to the first minimum in each pair's radial distribution function, pooled over our metallic glasses: 3.84 Å for Al–Zr, 3.82 Å for Cu–Zr and 4.18 Å for Zr–Zr. Those minima are broad, and cutoffs that were 0.1 Å shorter would lower the count around Zr by 3%. The longest of those pairs needn't touch. The solid-angle shells leave out a large atom's furthest neighbours, so the mean coordination number is under this list's average of 12.7, and the mean bond length is shorter than it would be over this list's pairs. Counts up to those minima weren't in the check against measurements. The formation energy is from the elements' crystals and molecules, whose runs had their own cutoff and k-meshes, with no correction.", "check_against_measurements": {"summary": "Against measurements on amorphous metals, this method's mean error, and its root-mean-square error in a change, were: density 3% high and 9% (31 cases); Young's modulus 9% low and 17% (58 cases, and 2 with no value). Over amorphous materials of all sorts, they were 1% high and 2% for 50 bond lengths, and 1% high and 13% for 53 coordination numbers. No formation energy or thermal conductivity was compared. Magnetisations were compared almost only for alloys rich in Fe, Co and Ni. The spins start parallel, so a dilute alloy can keep a moment here and really be no ferromagnet, as Co₄₅Y₅₅ did, with 0.12 T. Moduli for which DFT relaxed the atoms under strain, as here, weren't compared with measurements. In those that were, a learned potential proposed how the atoms shift, which relaxes them less fully, and so gives stiffer values. So this record's method is probably further below measured moduli, on average, than that comparison shows.", "properties": {"density": {"bar": "missed, with an error in a change of 9%, against a bar of 5.5% and 80% for predicting no change", "least_change_taken_as_resolved": "10%"}, "Young's modulus": {"bar": "unchecked", "least_change_taken_as_resolved": "22%"}}}, "density_g_per_cm3": {"mean": 6.886, "standard_error": 0.005, "cells": 6}, "youngs_modulus_gpa": {"mean": 96.231, "standard_error": 2.576, "cells": 4}, "mean_coordination": {"mean": 12.09, "standard_error": 0.031, "cells": 6}, "mean_bond_length_angstrom": {"mean": 2.712, "standard_error": 0.001, "cells": 6}, "formation_energy_ev_per_atom": {"mean": -0.177, "standard_error": 0.003, "cells": 6}, "reuss_lower_bound_on_youngs_modulus_gpa": 89.414, "neighbours": {"Al": {"Al": {"number": 1.861, "median_distance_angstrom": 2.838}, "Cu": {"number": 7.528, "median_distance_angstrom": 2.57}, "Zr": {"number": 3.083, "median_distance_angstrom": 3.029}}, "Cu": {"Al": {"number": 3.011, "median_distance_angstrom": 2.57}, "Cu": {"number": 6.094, "median_distance_angstrom": 2.566}, "Zr": {"number": 2.603, "median_distance_angstrom": 2.903}}, "Zr": {"Al": {"number": 4.625, "median_distance_angstrom": 3.029}, "Cu": {"number": 9.76, "median_distance_angstrom": 2.903}, "Zr": {"number": 2.667, "median_distance_angstrom": 3.466}}}, "notes_on_the_results": {"remarks": ["Cell 1 gave no elastic constants. An atom moved by over 0.15 Å under a strain of 1%, which doesn't count as elastic.", "Cell 4 gave no elastic constants. An atom moved by over 0.15 Å under a strain of 1%, which doesn't count as elastic."]}, "run_times": ["tight r²SCAN relaxation in our DFT code, 6 runs (100 atoms): 23 to 74 s each on 16 vCPUs (AMD EPYC, Intel Xeon).", "r²SCAN relaxations in our DFT code at a strain of each sign, 30 runs (100 atoms): 40 to 190 s each on 16 vCPUs (AMD EPYC, Intel Xeon)."]}